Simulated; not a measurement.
{"formula": "Mg3Rh2Zn4", "space_group": "C2/m", "property": "orbital make-up of the electronic states", "method": {"name": "r²SCAN, with Löwdin's projections of the states", "program": "our DFT code", "known_error": "In our tests on 61 crystals, our DFT code and VASP agreed within 0.05 eV on a centre and 1 point on a share nine times in ten, but another choice of orbitals often changes a share by 10 to 60% of itself, and typically moves a centre by 0.1 eV, or by 0.3 for an early metal's d and 0.7 for a metal's p."}, "notes": ["Our DFT code projects the states on free atoms' orbitals, made orthogonal by Löwdin's method, and our own script averages over energy, so counts and shares are approximate.", "A shell's centre is the mean energy of the middle 80% of its filled states, over all its element's atoms, and its marks are the means around their 10% and 90% points. Its count includes its share of the bonds, so a formally empty shell has one too.", "In our tests against measurement (in arXiv:1505.05245 and arXiv:2007.11150), r²SCAN put the d states of Zn and Cd 1.6 to 3.2 eV too high.", "Energies are from the Fermi level, and states are counted down to −12 eV, or −17 for Zn 3d. A shell may have gaps between its marks, so its centre is a mean and needn't be a level. Weight in a distant band can pull a mark far out, and the centre too.", "Densities of states are of both spins, and are converged to about 5%, except beside narrow peaks and in dips. Those at the Fermi level are averaged over about 0.1 eV, so beside a steep edge they take in its tail."], "caution": "Some of these results are doubtful; see the notes after them.", "values": {"filled_shells": {"Rh 4d": {"electrons_per_atom": 8.9, "centre_eV": -2.24, "lower_mark_eV": -3.9, "upper_mark_eV": -1.1}, "Zn 3d": {"electrons_per_atom": 10.0, "centre_eV": -7.47, "lower_mark_eV": -7.9, "upper_mark_eV": -7.1}}, "states_at_the_fermi_level_per_eV_per_atom": 0.33, "mean_states_per_eV_per_atom_in_ranges_from_the_fermi_level": {"−1.5 to 0 eV": 0.45, "−0.3 to 0 eV": 0.32, "0 to 0.3 eV": 0.32, "0 to 1.5 eV": 0.25}, "shares_at_the_fermi_level_percent": {"Rh 4d": 30, "Zn 3d": 1, "the rest": 69}, "states_at_the_fermi_level_per_eV_per_atom_of_its_element": {"Rh 4d": 0.45, "Zn 3d": 0.005}}, "structure": {"cell": {"a": 8.97, "b": 3.872, "c": 8.292, "beta": 111.71}, "sites": [["Mg", "2a", 0, 0, 0], ["Mg", "4i", 0.3212, 0, 0.4287], ["Rh", "4i", 0.3475, 0, 0.7861], ["Zn", "4i", 0.0115, 0, 0.6778], ["Zn", "4i", 0.3304, 0, 0.107]], "relaxed_in": "r²SCAN", "starting_structure": "a calculated one from the Alexandria database"}, "ground_state": {"method": "r²SCAN", "program": "our DFT code", "energy_above_hull_meV_per_atom": 63, "magnetic_order": "none"}, "notes_on_the_results": {"notes": ["Within 1.5 eV of the Fermi level the density of states, per eV and atom and averaged over about 0.1 eV, is highest (0.84) at the lower end of that range. Within 1.5 eV of the Fermi level it is lowest (0.20) at the upper end of that range.", "The rest of the states lies in shells that aren't named, such as most elements' outer s, or in no orbital, as between the atoms. At the Fermi level it is so large that the named shells are a poor description. Most metals' empty p shells aren't projected on, so their neighbours' counts and shares take in part of that weight."]}, "run_times": {"this_property": ["Our DFT code, r²SCAN single point with density of states (9 atoms, 10×10×10 k-mesh, 19×19×19 k-mesh for the density of states): 80 s on 16 vCPUs (AMD EPYC)."]}}